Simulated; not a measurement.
{"material": "amorphous Hf₁O₁.₂₂N₀.₅₂ on monolayer WSe₂", "family": "amorphous insulators on monolayer channels", "design": {"channel": "WSe2", "host": "Hf", "guest": null, "share": 0.1, "nitrogen": 0.3}, "what": "one periodic stack of amorphous Hf₁O₁.₂₂N₀.₅₂ and monolayer WSe₂, with two interfaces", "formula": "Hf44W12H8N24O56Se24", "method": "A stack is periodic, with one perfect trigonal prismatic sheet of 12 formula units between the two faces of a film of the insulator. The film was melted and quenched alone by the learned potential PET-MAD, with every mass set to 25 u, and four hydrogens on each face, which extra anions balance (two H₂O in an oxide). Restraints kept it within 21 Å, the anions apart, and each hydrogen on an anion near its face. That potential, with D3's dispersion, laid the sheet on the film and set the stack's height. Then r²SCAN+rVV10 relaxed its atoms for up to about eight steps at Γ, and r²SCAN at one other k-point lined up the sheet and the film's middle by the potentials at their atoms. The insulator's edges are medians over 6 cells of the glass alone, which PET-MAD quenched and r²SCAN relaxed. They are from PBE0 with 1/ε∞ of exact exchange, in one snapshot of PET-MAD's zero-point and 300 K vibrations. The sheet is cut from the 2H crystal, as r²SCAN+rVV10 relaxes that. Its edges are the free sheet's in HSE06, each moved as spin–orbit coupling moves r²SCAN's. The code is our DFT code, but for the crystal, the spin–orbit shifts and the glass's ε∞, which are VASP's.", "check_against_measurements": {"summary": "This method failed its check, against 20 barriers for holes by photoemission on MoS₂ and WS₂ of one or more layers. A change of insulator was 1.31 eV off (root mean square), where 0.5 was allowed and predicting no change gives 1.28. The values were 1.0 eV off, and the worst, one each of TiO₂ and ZnO, 2.5 eV. Three changes of channel on silica were 0.95 eV off, against 0.57. Six conduction edges by internal photoemission were from 0.4 eV too low to 1.4 eV too high. These figures are from before hydrogen was tethered to the anions in the melt. The channel's gap, which the barrier for electrons subtracts, is unchecked, as are the density, the permittivity and the bonds.", "properties": {}}, "caveats": ["The barriers rest on the dipoles of the film's faces, which the potential and the assumed amount of hydrogen set, and the standard errors leave that out. The potential feels no long-range field, and nothing keeps a film unpolarised. So a stack's barriers are for the film's middle, between faces whose own can differ by 2 eV. An insulator that is grown on a sheet may meet it quite differently, and its screening of the sheet's gap isn't included.", "A stack has a gap if r²SCAN gives it over 0.3 eV at its one k-point. The others are averaged in, and the mean is unsound if they are the majority.", "By our own rule, a cell is partly crystallised if its cations' strongest Bragg peak is over half a perfect crystal's. Glassy ones have 0.15 to 0.4 of it, and some lie between.", "The hybrid's gaps of these glasses can miss those of real films by about 2 eV either way. Silica's is 9.9 eV against a measured 8.9 (Afanas'ev and Stesmans, 2000).", "The quick quench leaves defects in some films, such as molecules of water, or silicon with under four anions."], "this_stack": {"electron_barrier_ev": 0.903, "hole_barrier_ev": 1.642, "r2scan_gap_at_one_k_point_ev": 2.274}, "mean_of_all_stacks": {"electron_barrier_ev": 1.164, "hole_barrier_ev": 1.382, "percent_with_a_gap": 100.0}, "partly_crystallised": false, "strongest_bragg_peak_of_the_cations": 0.207, "closest_pair_across_without_hydrogen": {"atoms": "Se–O", "angstrom": 3.16}, "hydrogens_on_no_anion": 0, "oxygens_with_two_or_more_hydrogens": 0, "quench_ps": 13.8, "structure_from_learned_potential": {"lattice_angstrom": [[11.424, 0.0, 0.0], [-5.712, 9.894, 0.0], [0.0, 0.0, 23.617]], "sites_fractional": [["W", 0.1786, 0.686, 0.0689], ["Se", 0.846, 0.3533, 0.9978], ["Se", 0.8446, 0.3528, 0.1395], ["W", 0.3474, 0.0202, 0.067], ["Se", 0.0122, 0.6845, 0.9976], ["Se", 0.0119, 0.6872, 0.1386], ["W", 0.179, 0.1877, 0.067], ["Se", 0.8444, 0.8527, 0.997], ["Se", 0.8469, 0.8535, 0.1385], ["W", 0.3465, 0.5195, 0.0689], ["Se", 0.011, 0.1867, 0.9975], ["Se", 0.0128, 0.185, 0.1385], ["W", 0.5134, 0.8531, 0.069], ["Se", 0.1784, 0.5174, 0.9994], ["Se", 0.1786, 0.519, 0.1391], ["W", 0.5128, 0.3552, 0.068], ["Se", 0.1792, 0.0194, 0.9966], ["Se", 0.1794, 0.0188, 0.1348], ["W", 0.6791, 0.6867, 0.0683], ["Se", 0.3465, 0.3547, 0.9971], ["Se", 0.3446, 0.3515, 0.1387], ["W", 0.8453, 0.0194, 0.0681], ["Se", 0.5119, 0.6864, 0.9982], ["Se", 0.513, 0.6862, 0.1393], ["W", 0.6801, 0.1869, 0.0683], ["Se", 0.3476, 0.8529, 0.999], ["Se", 0.3458, 0.8543, 0.1387], ["W", 0.8453, 0.5194, 0.0684], ["Se", 0.5145, 0.1892, 0.998], ["Se", 0.5116, 0.1872, 0.1372], ["W", 0.0104, 0.8511, 0.067], ["Se", 0.6798, 0.5207, 0.9976], ["Se", 0.679, 0.5203, 0.139], ["W", 0.0107, 0.3517, 0.069], ["Se", 0.6786, 0.0195, 0.9979], ["Se", 0.6797, 0.0202, 0.1392], ["N", 0.3408, 0.4762, 0.3679], ["O", 0.117, 0.3334, 0.5127], ["O", 0.4246, 0.0423, 0.8848], ["O", 0.3701, 0.8439, 0.3652], ["Hf", 0.0086, 0.4547, 0.3517], ["Hf", 0.9125, 0.1219, 0.3873], ["N", 0.7798, 0.3434, 0.6444], ["O", 0.7742, 0.7399, 0.7746], ["Hf", 0.3492, 0.269, 0.6299], ["O", 0.1386, 0.064, 0.2597], ["Hf", 0.4849, 0.6969, 0.6466], ["O", 0.0694, 0.892, 0.4116], ["Hf", 0.9177, 0.1888, 0.776], ["Hf", 0.2234, 0.9495, 0.527], ["Hf", 0.0394, 0.9399, 0.3218], ["O", 0.8497, 0.6798, 0.4576], ["Hf", 0.3294, 0.873, 0.8382], ["N", 0.7993, 0.5206, 0.7251], ["Hf", 0.4962, 0.2072, 0.8378], ["N", 0.0717, 0.1103, 0.3651], ["O", 0.185, 0.5907, 0.3945], ["O", 0.7965, 0.9893, 0.8205], ["Hf", 0.5961, 0.4805, 0.5342], ["O", 0.5358, 0.4182, 0.66], ["Hf", 0.5599, 0.9312, 0.3998], ["Hf", 0.1666, 0.7733, 0.3977], ["N", 0.6154, 0.3813, 0.4522], ["O", 0.1414, 0.9041, 0.8255], ["O", 0.666, 0.005, 0.6031], ["O", 0.9736, 0.2681, 0.6951], ["Hf", 0.5346, 0.0159, 0.7372], ["O", 0.2205, 0.0888, 0.5897], ["N", 0.5384, 0.1219, 0.6652], ["Hf", 0.4014, 0.0603, 0.3364], ["N", 0.9229, 0.2172, 0.582], ["O", 0.9081, 0.4842, 0.4618], ["O", 0.0106, 0.3348, 0.4203], ["Hf", 0.8933, 0.5438, 0.6458], ["N", 0.0053, 0.8336, 0.546], ["O", 0.1195, 0.0621, 0.4947], ["O", 0.0203, 0.9522, 0.7383], ["Hf", 0.7848, 0.1716, 0.6505], ["N", 0.3189, 0.6042, 0.4924], ["O", 0.167, 0.5477, 0.2896], ["Hf", 0.6231, 0.3172, 0.6968], ["N", 0.262, 0.1449, 0.6989], ["O", 0.3106, 0.3179, 0.4541], ["O", 0.2718, 0.585, 0.6343], ["O", 0.528, 0.7176, 0.291], ["N", 0.5408, 0.1171, 0.2739], ["O", 0.6391, 0.2346, 0.7726], ["O", 0.4641, 0.2996, 0.5583], ["O", 0.5429, 0.6451, 0.8524], ["O", 0.548, 0.5628, 0.4675], ["Hf", 0.1922, 0.098, 0.7789], ["Hf", 0.2253, 0.4435, 0.442], ["Hf", 0.7108, 0.185, 0.323], ["N", 0.2203, 0.6956, 0.882], ["O", 0.3866, 0.0369, 0.7776], ["O", 0.2039, 0.9076, 0.3271], ["Hf", 0.6205, 0.79, 0.7985], ["Hf", 0.3638, 0.6466, 0.3378], ["Hf", 0.081, 0.4063, 0.632], ["Hf", 0.2402, 0.6764, 0.5498], ["Hf", 0.4642, 0.9643, 0.608], ["O", 0.4392, 0.0482, 0.5373], ["O", 0.9157, 0.081, 0.4778], ["N", 0.7883, 0.5797, 0.5749], ["Hf", 0.2353, 0.7331, 0.6863], ["Hf", 0.7862, 0.5179, 0.4045], ["N", 0.032, 0.5183, 0.5672], ["O", 0.6662, 0.3593, 0.8689], ["N", 0.3813, 0.2301, 0.354], ["N", 0.171, 0.7609, 0.4879], ["N", 0.5006, 0.6312, 0.7393], ["O", 0.7988, 0.3858, 0.3487], ["O", 0.0583, 0.547, 0.6829], ["O", 0.5222, 0.5963, 0.5728], ["O", 0.1412, 0.8306, 0.7114], ["O", 0.9161, 0.7448, 0.6677], ["N", 0.4492, 0.8439, 0.6845], ["Hf", 0.7522, 0.0426, 0.5267], ["Hf", 0.9398, 0.3468, 0.5065], ["Hf", 0.8045, 0.4288, 0.8078], ["O", 0.68, 0.7433, 0.655], ["N", 0.7205, 0.0137, 0.3484], ["O", 0.5078, 0.8851, 0.808], ["O", 0.2004, 0.3119, 0.616], ["Hf", 0.1277, 0.5528, 0.8202], ["Hf", 0.5192, 0.7079, 0.5011], ["O", 0.584, 0.9159, 0.4823], ["Hf", 0.6591, 0.5966, 0.7146], ["Hf", 0.1129, 0.9645, 0.66], ["N", 0.238, 0.4554, 0.8132], ["N", 0.2487, 0.8408, 0.6051], ["Hf", 0.0721, 0.1616, 0.5589], ["Hf", 0.6918, 0.765, 0.3387], ["O", 0.5276, 0.7384, 0.4007], ["Hf", 0.9597, 0.752, 0.7575], ["N", 0.9345, 0.3573, 0.8124], ["O", 0.0735, 0.1712, 0.799], ["O", 0.9904, 0.6297, 0.3637], ["O", 0.9653, 0.9958, 0.6177], ["Hf", 0.9575, 0.6422, 0.5186], ["Hf", 0.4776, 0.4278, 0.3982], ["Hf", 0.2216, 0.1348, 0.4194], ["O", 0.9221, 0.2599, 0.3208], ["O", 0.3489, 0.2542, 0.8287], ["O", 0.2409, 0.7133, 0.7718], ["Hf", 0.428, 0.482, 0.8062], ["O", 0.4537, 0.7839, 0.5731], ["O", 0.7559, 0.8412, 0.5274], ["O", 0.3298, 0.0458, 0.4446], ["N", 0.5677, 0.1213, 0.39], ["O", 0.8207, 0.8871, 0.4016], ["N", 0.7373, 0.2, 0.4953], ["O", 0.6609, 0.5743, 0.3607], ["O", 0.5573, 0.427, 0.7685], ["Hf", 0.8336, 0.7877, 0.5958], ["Hf", 0.9279, 0.8886, 0.4688], ["Hf", 0.5551, 0.1845, 0.4722], ["O", 0.8554, 0.8179, 0.2934], ["O", 0.7367, 0.0743, 0.7284], ["O", 0.9649, 0.62, 0.8154], ["H", 0.526, 0.1145, 0.2313], ["H", 0.1582, 0.5238, 0.2499], ["H", 0.1614, 0.0379, 0.2244], ["H", 0.3328, 0.2445, 0.3203], ["H", 0.2085, 0.6775, 0.924], ["H", 0.0985, 0.885, 0.8623], ["H", 0.8625, 0.9813, 0.843], ["H", 0.1753, 0.3534, 0.8194]]}, "structure_after_r2scan": {"lattice_angstrom": [[11.424, 0.0, 0.0], [-5.712, 9.894, 0.0], [0.0, 0.0, 23.617]], "sites_fractional": [["W", 0.2411, 0.7187, 0.0722], ["Se", 0.9093, 0.3865, 0.001], ["Se", 0.9077, 0.3847, 0.143], ["W", 0.4102, 0.0521, 0.0705], ["Se", 0.0731, 0.7188, 0.0022], ["Se", 0.0746, 0.7194, 0.1433], ["W", 0.242, 0.2199, 0.0712], ["Se", 0.9086, 0.8858, 0.0009], ["Se", 0.9075, 0.8854, 0.1429], ["W", 0.4102, 0.5526, 0.0721], ["Se", 0.0746, 0.2189, 0.0008], ["Se", 0.0755, 0.2178, 0.1429], ["W", 0.5752, 0.8847, 0.0719], ["Se", 0.2419, 0.5504, 0.0024], ["Se", 0.2421, 0.5518, 0.1427], ["W", 0.5755, 0.386, 0.0709], ["Se", 0.2415, 0.0519, 0.0006], ["Se", 0.2452, 0.0538, 0.1407], ["W", 0.742, 0.7191, 0.0718], ["Se", 0.4089, 0.3864, 0.0003], ["Se", 0.4092, 0.3852, 0.1423], ["W", 0.9089, 0.0522, 0.0719], ["Se", 0.5756, 0.7189, 0.0009], ["Se", 0.5762, 0.7192, 0.143], ["W", 0.7423, 0.2192, 0.0713], ["Se", 0.4084, 0.8836, 0.0009], ["Se", 0.4088, 0.8857, 0.1424], ["W", 0.9078, 0.5519, 0.0724], ["Se", 0.5762, 0.2193, 0.0], ["Se", 0.5759, 0.2201, 0.141], ["W", 0.0744, 0.8857, 0.0722], ["Se", 0.7428, 0.5528, 0.0007], ["Se", 0.7406, 0.5519, 0.1427], ["W", 0.0743, 0.384, 0.0723], ["Se", 0.7417, 0.0516, 0.0009], ["Se", 0.7419, 0.0525, 0.1425], ["N", 0.3211, 0.4689, 0.3669], ["O", 0.0955, 0.3194, 0.5106], ["O", 0.419, 0.0452, 0.885], ["O", 0.3515, 0.8358, 0.3646], ["Hf", 0.9881, 0.4483, 0.3512], ["Hf", 0.9, 0.1189, 0.3831], ["N", 0.7705, 0.3359, 0.6459], ["O", 0.7571, 0.734, 0.7719], ["Hf", 0.3331, 0.2608, 0.6285], ["O", 0.0846, 0.0181, 0.2545], ["Hf", 0.4677, 0.6907, 0.6453], ["O", 0.052, 0.8812, 0.4136], ["Hf", 0.9036, 0.1818, 0.7755], ["Hf", 0.2028, 0.9425, 0.5236], ["Hf", 0.002, 0.9122, 0.3237], ["O", 0.8244, 0.6691, 0.4562], ["Hf", 0.3197, 0.8745, 0.8406], ["N", 0.7852, 0.52, 0.7232], ["Hf", 0.4844, 0.2067, 0.836], ["N", 0.0537, 0.098, 0.3611], ["O", 0.1658, 0.5834, 0.3939], ["O", 0.7829, 0.984, 0.8215], ["Hf", 0.5801, 0.4735, 0.5317], ["O", 0.5188, 0.4085, 0.6592], ["Hf", 0.5428, 0.9226, 0.3994], ["Hf", 0.1502, 0.7654, 0.3977], ["N", 0.5987, 0.3744, 0.4515], ["O", 0.1397, 0.9091, 0.8294], ["O", 0.6468, 0.9941, 0.6016], ["O", 0.9585, 0.2586, 0.694], ["Hf", 0.5209, 0.0081, 0.7374], ["O", 0.2049, 0.0828, 0.5875], ["N", 0.5292, 0.1147, 0.6643], ["Hf", 0.3805, 0.047, 0.3378], ["N", 0.905, 0.2051, 0.5802], ["O", 0.8911, 0.4755, 0.4586], ["O", 0.9932, 0.3269, 0.4183], ["Hf", 0.8796, 0.5363, 0.6426], ["N", 0.9854, 0.8265, 0.541], ["O", 0.1003, 0.0572, 0.4924], ["O", 0.009, 0.9431, 0.7363], ["Hf", 0.7678, 0.1599, 0.6499], ["N", 0.297, 0.5944, 0.4922], ["O", 0.146, 0.5391, 0.2893], ["Hf", 0.6093, 0.3088, 0.695], ["N", 0.2517, 0.1352, 0.6967], ["O", 0.2877, 0.3051, 0.451], ["O", 0.2568, 0.5752, 0.6358], ["O", 0.503, 0.7055, 0.2877], ["N", 0.5194, 0.0989, 0.2747], ["O", 0.627, 0.2313, 0.771], ["O", 0.4511, 0.2927, 0.5568], ["O", 0.5291, 0.6379, 0.8534], ["O", 0.5214, 0.5504, 0.4657], ["Hf", 0.1783, 0.0891, 0.7775], ["Hf", 0.2063, 0.4338, 0.4412], ["Hf", 0.691, 0.1762, 0.3227], ["N", 0.2115, 0.6946, 0.8836], ["O", 0.3759, 0.0337, 0.7776], ["O", 0.1814, 0.9013, 0.328], ["Hf", 0.6059, 0.7825, 0.7995], ["Hf", 0.3427, 0.6386, 0.3359], ["Hf", 0.0645, 0.3982, 0.6325], ["Hf", 0.2205, 0.6692, 0.5495], ["Hf", 0.4452, 0.9575, 0.607], ["O", 0.418, 0.0388, 0.5359], ["O", 0.8889, 0.0663, 0.471], ["N", 0.7729, 0.5716, 0.5738], ["Hf", 0.2199, 0.7243, 0.6883], ["Hf", 0.766, 0.5099, 0.4023], ["N", 0.0124, 0.5094, 0.5671], ["O", 0.6543, 0.3574, 0.8672], ["N", 0.3624, 0.2198, 0.3522], ["N", 0.1528, 0.7515, 0.488], ["N", 0.4827, 0.6238, 0.7409], ["O", 0.7793, 0.3785, 0.3467], ["O", 0.0433, 0.54, 0.6825], ["O", 0.5057, 0.5893, 0.571], ["O", 0.1299, 0.8229, 0.715], ["O", 0.914, 0.7423, 0.6627], ["N", 0.4339, 0.8372, 0.6838], ["Hf", 0.7356, 0.0344, 0.5255], ["Hf", 0.9219, 0.339, 0.5053], ["Hf", 0.7922, 0.4238, 0.8063], ["O", 0.662, 0.7292, 0.6538], ["N", 0.7046, 0.0066, 0.3488], ["O", 0.4958, 0.8813, 0.8079], ["O", 0.1845, 0.3052, 0.6152], ["Hf", 0.1159, 0.5507, 0.8221], ["Hf", 0.4982, 0.6976, 0.5002], ["O", 0.5656, 0.9073, 0.4816], ["Hf", 0.6345, 0.5834, 0.7145], ["Hf", 0.1048, 0.9516, 0.6582], ["N", 0.2226, 0.4493, 0.816], ["N", 0.2268, 0.8368, 0.6068], ["Hf", 0.0592, 0.1543, 0.5591], ["Hf", 0.6678, 0.7483, 0.3342], ["O", 0.5112, 0.7311, 0.3983], ["Hf", 0.9384, 0.7393, 0.754], ["N", 0.922, 0.3526, 0.8112], ["O", 0.0616, 0.1661, 0.7954], ["O", 0.972, 0.6259, 0.3628], ["O", 0.9519, 0.9859, 0.6164], ["Hf", 0.9353, 0.634, 0.5155], ["Hf", 0.455, 0.4168, 0.3961], ["Hf", 0.2002, 0.122, 0.4156], ["O", 0.9036, 0.2547, 0.319], ["O", 0.3325, 0.2473, 0.8281], ["O", 0.2308, 0.7075, 0.7734], ["Hf", 0.4111, 0.4742, 0.8081], ["O", 0.4321, 0.7753, 0.572], ["O", 0.7379, 0.8325, 0.5258], ["O", 0.3102, 0.0327, 0.441], ["N", 0.5506, 0.1131, 0.3897], ["O", 0.8165, 0.8728, 0.391], ["N", 0.7192, 0.1931, 0.4956], ["O", 0.6376, 0.5606, 0.3587], ["O", 0.5387, 0.4165, 0.7683], ["Hf", 0.8195, 0.7834, 0.5951], ["Hf", 0.9059, 0.8813, 0.4664], ["Hf", 0.538, 0.1773, 0.4721], ["O", 0.824, 0.7894, 0.2875], ["O", 0.7215, 0.0651, 0.7286], ["O", 0.9523, 0.6152, 0.8137], ["H", 0.4991, 0.0735, 0.2332], ["H", 0.1382, 0.5098, 0.2504], ["H", 0.1289, 0.9936, 0.226], ["H", 0.3181, 0.2376, 0.3178], ["H", 0.2101, 0.6808, 0.926], ["H", 0.0905, 0.8868, 0.8647], ["H", 0.8475, 0.9772, 0.8457], ["H", 0.1594, 0.3468, 0.8197]]}, "definitions": "The barrier for holes is the channel's valence edge less the insulator's, and that for electrons is the insulator's conduction edge less the channel's. By our own rule, the glass's valence edge passes over one filled level for every 20 anions, which in oxides usually puts it 0.2 to 0.7 eV under the highest, and with nitrogen can put it further. Its conduction edge passes over up to as many empty levels that are spread over fewer than ten atoms.", "run_times": ["r²SCAN and HSE06 on the channel in our DFT code, 2 runs (3 to 12 atoms): 24 to 45 s each on 16 vCPUs (AMD EPYC, Intel Xeon).", "melt, quench and vibrations of the glass with PET-MAD, 6 runs (104 atoms): 945 to 2,884 s each on 4 vCPUs (AMD EPYC, Intel Xeon).", "r²SCAN relaxation of the glass in our DFT code, 6 runs (104 atoms): 218 to 362 s each on 16 vCPUs (AMD EPYC, Intel Xeon).", "levels of the glass in our DFT code, once with HSE06 and twice with dielectric-dependent PBE0, 6 runs (104 atoms): 527 to 971 s each on 16 vCPUs (AMD EPYC, Intel Xeon).", "melt and quench of the film with PET-MAD, 16 runs (132 atoms): 1,892 to 2,523 s each on 4 vCPUs (AMD EPYC).", "relaxation of the sheet on the film with PET-MAD and D3, 16 runs (168 atoms): 308 to 618 s each on 4 vCPUs (AMD EPYC, Intel Xeon).", "r²SCAN+rVV10 relaxation of the stack in our DFT code, 16 runs (168 atoms): 92 to 351 s each on 16 vCPUs (AMD EPYC, Intel Xeon)."]}